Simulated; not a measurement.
{"material": "Pd₂Ga on 6H-SiC(000-1)", "family": "contacts to silicon carbide", "design": {"semiconductor": "6H-SiC", "face": "(000-1)", "contact": "Pd2Ga"}, "name": "Pd₂Ga on 6H-SiC(000-1)", "semiconductor": "6H-SiC", "semiconductor_face": "(000-1)", "contact": "Pd2Ga", "contact_structure": "relaxed from COD 8102983", "contact_space_group": "Pnma", "spin": "none, so any magnetic order is left out", "terminating_element": null, "segregated_element": null, "method": "Periodic cells of alternating semiconductor and contact, each with two interfaces and its own orientation of the contact, which takes the strain. The learned potential PET-MAD chose each cell's endings and arrangement. Our DFT code then relaxed all but the semiconductor's middle in r²SCAN (PAW, 480 eV). A barrier joins r²SCAN's Fermi level to the bulk's HSE06 band edges through the electrostatic potential in that middle, with spin–orbit coupling in the valence edge. It is the named face's, and the interface energy is the mean of that face's and the opposite one's. The interface energy is against the bulk semiconductor and the strained contact, whose strain energy is the learned potential's, at the chemical potentials given, which are in the middle of any range that is left free, and against the pure element for any added atoms. That with no reservoir has each cell at the potentials that favour it least, of those that the two crystals allow. A relaxation has settled once its forces are under 0.12 eV/Å and the next step promises under 0.03 eV, or once they are under 0.35 eV/Å and two steps have gained under 0.03 eV.", "check_against_measurements": {"summary": "This method failed its comparison with measurements on such contacts. Against 8 published barriers of cleanly laid or reacted contacts on bare 6H-SiC, it was 0.39 eV off (root mean square), and 0.18 eV too high on average. Seven more, on oxygen-covered 3C-SiC, were 0.71 eV too low. Over all 15, the difference between two contacts was 0.51 eV off, which is worse than the 0.41 eV of predicting none, and had the right sign in only 12 of 23 pairs that differ by 0.2 eV or more. Most compounds, and interface energies, are unchecked. The calculated gaps are 0.11 to 0.14 eV under the measured ones in Hara's thesis (Kyoto University). So these values are this method's, and aren't known to be a real contact's.", "properties": {}}, "notes": ["on this polar face the barrier is rough, as the potential's slope in the semiconductor's middle is followed in a straight line to the face", "every interface is clean and at 0 K; the search lets the outer 3 to 4 Å of each crystal mix, which for a reactive metal can take up most or all of the contact, as that may be only 11 Å thick", "the search is short and can miss the lowest arrangement, and the barriers have no image lowering or band bending", "the k-mesh is shifted to leave out the zone's centre, so states at a band's very edge aren't sampled; a negative barrier means that the Fermi level lies in the band, and its size is rough", "VASP supplied the band edges' small steps from the k-mesh to the true extrema, and the spin–orbit shift", "the search could add or remove outer atoms, so the element that meets the contact needn't be the one that usually ends this face"], "electron_barrier_eV": 1.03, "hole_barrier_eV": 1.88, "hse06_band_gap_eV": 2.91, "interface_energy_J_per_m2": 1.49, "interface_energy_with_no_reservoir_J_per_m2": 2.23, "values_are": "means over the cells", "cells_without_a_result": 0, "barrier_standard_error_eV": 0.19, "barrier_standard_error_is": "from the 0.27 eV by which such a contact's cells usually scatter", "chemical_potentials_against_the_elements_eV": {"Si": -0.36, "C": -0.36, "Pd": -0.49, "Ga": -0.98}, "cells": [{"contact_face": "(001)", "contact_strains_percent": [1.2, -3.8], "area_angstrom2": 65.6, "formula": "C64Ga18Pd43Si73", "electron_barrier_eV": 1.03, "hole_barrier_eV": 1.88, "interface_energy_J_per_m2": 1.47, "rough_electron_barrier_at_the_opposite_face_eV": 1.32, "k_mesh": [6, 2, 1], "largest_force_eV_per_angstrom": 0.087, "relaxation_settled": true, "thickest_mixed_layer_angstrom": 0.3, "contact_atoms": 61, "contact_atoms_over_3.6_angstrom_from_the_semiconductors": 38, "structure_from_the_learned_potential": {"lattice_angstrom": [[4.615, 2.664, 0.0], [-6.153, 10.658, 0.0], [0.301, 0.165, 36.252]], "species": ["Ga", "Ga", "Ga", "Pd", "Pd", "Pd", "Pd", "Pd", "Ga", "Pd", "Ga", "Ga", "Pd", "Pd", "Si", "Pd", "Pd", "Pd", "Si", "Si", "Si", "Si", "Si", "Si", "Si", "Si", "C", "C", "C", "C", "C", "C", "C", "C", "Si", "Si", "Si", "Si", "Si", "Si", "Si", "Si", "C", "C", "C", "C", "C", "C", "C", "C", "Si", "Si", "Si", "Si", "Si", "Si", "Si", "Si", "C", "C", "C", "C", "C", "C", "C", "C", "Si", "Si", "Si", "Si", "Si", "Si", "Si", "Si", "C", "C", "C", "C", "C", "C", "C", "C", "Si", "Si", "Si", "Si", "Si", "Si", "Si", "Si", "C", "C", "C", "C", "C", "C", "C", "C", "Si", "Si", "Si", "Si", "Si", "Si", "Si", "Si", "C", "C", "C", "C", "C", "C", "C", "C", "Si", "Si", "Si", "Si", "Si", "Si", "Si", "Si", "C", "C", "C", "C", "C", "C", "C", "C", "Si", "Si", "Si", "Si", "Si", "Si", "Si", "Si", "C", "C", "C", "C", "C", "C", "C", "C", "Si", "Si", "Si", "Si", "Si", "Si", "Si", "Si", "Pd", "Pd", "Pd", "Pd", "Pd", "Pd", "Pd", "Pd", "Ga", "Ga", "Ga", "Pd", "Pd", "Pd", "Pd", "Pd", "Pd", "Ga", "Ga", "Ga", "Pd", "Pd", "Pd", "Pd", "Pd", "Pd", "Ga", "Ga", "Ga", "Pd", "Pd", "Pd", "Pd", "Pd", "Pd", "Ga", "Ga", "Ga", "Pd", "Pd", "Pd", "Pd", "Pd", "Pd"], "cartesian_positions_angstrom": [[-2.657, 9.744, -15.373], [1.45, 2.608, -15.346], [-0.575, 6.143, -15.372], [-4.828, 8.473, -15.078], [-2.762, 4.899, -15.078], [-0.742, 1.342, -14.849], [-2.232, 7.588, -14.077], [-4.272, 11.219, -13.829], [-4.428, 6.322, -13.608], [-0.105, 4.01, -13.83], [2.207, 5.538, -13.463], [-1.795, 12.455, -13.46], [0.075, 6.662, -12.762], [-1.884, 10.048, -12.761], [0.168, 1.869, -12.667], [2.301, 3.104, -12.53], [-4.138, 8.711, -12.407], [-2.21, 5.378, -12.405], [0.017, 7.086, -10.44], [-1.549, 9.796, -10.438], [1.57, 4.382, -10.429], [3.041, 1.835, -10.428], [-0.018, 1.768, -10.347], [-3.082, 7.104, -10.459], [-1.557, 4.47, -10.366], [-4.599, 9.741, -10.368], [-0.007, 8.88, -9.822], [1.547, 6.178, -9.788], [-1.569, 11.577, -9.788], [-0.008, 3.566, -9.786], [-4.61, 11.536, -9.785], [-3.053, 8.875, -9.74], [-1.534, 6.244, -9.742], [3.086, 3.56, -9.684], [0.0, 8.884, -7.905], [1.539, 6.207, -7.88], [-1.548, 11.555, -7.88], [-0.001, 3.561, -7.872], [-4.609, 11.543, -7.873], [-1.539, 6.231, -7.858], [-3.067, 8.877, -7.857], [3.078, 3.555, -7.823], [1.535, 7.992, -7.27], [-0.004, 10.658, -7.269], [-1.528, 8.001, -7.243], [0.0, 5.331, -7.251], [1.533, 2.662, -7.247], [-1.536, 2.674, -7.24], [-6.145, 10.658, -7.239], [-3.076, 10.66, -7.25], [-4.616, 7.991, -5.361], [-3.074, 10.658, -5.35], [-3.08, 5.33, -5.361], [-1.533, 7.996, -5.349], [-1.537, 2.671, -5.345], [0.001, 5.332, -5.351], [0.006, -0.002, -5.345], [1.534, 2.664, -5.347], [-1.536, 11.544, -4.721], [1.542, 0.888, -4.718], [0.002, 8.883, -4.721], [-3.078, 8.88, -4.725], [1.538, 6.22, -4.721], [-1.54, 6.216, -4.725], [3.077, 3.553, -4.722], [0.001, 3.556, -4.717], [-1.538, 11.546, -2.831], [1.538, 0.888, -2.831], [0.0, 8.882, -2.831], [-3.077, 8.882, -2.831], [1.538, 6.217, -2.831], [-1.538, 6.217, -2.831], [3.077, 3.553, -2.831], [0.0, 3.553, -2.831], [-3.077, 12.434, -2.204], [0.0, 1.776, -2.204], [-1.538, 9.77, -2.204], [-4.615, 9.77, -2.204], [0.0, 7.105, -2.204], [-3.077, 7.105, -2.204], [1.538, 4.441, -2.204], [-1.538, 4.441, -2.204], [-3.077, 12.434, -0.317], [0.0, 1.776, -0.317], [-1.538, 9.77, -0.317], [-4.615, 9.77, -0.317], [0.0, 7.105, -0.317], [-3.077, 7.105, -0.317], [1.538, 4.441, -0.317], [-1.538, 4.441, -0.317], [-4.615, 7.993, 0.307], [-3.077, 10.658, 0.307], [-3.077, 5.329, 0.307], [-1.538, 7.993, 0.307], [-1.538, 2.664, 0.307], [0.0, 5.329, 0.307], [0.0, 0.0, 0.307], [1.538, 2.664, 0.307], [-4.615, 7.993, 2.2], [-3.077, 10.658, 2.2], [-3.077, 5.329, 2.2], [-1.538, 7.993, 2.2], [-1.538, 2.664, 2.2], [0.0, 5.329, 2.2], [0.0, 0.0, 2.2], [1.538, 2.664, 2.2], [-3.077, 12.434, 2.831], [0.0, 1.776, 2.831], [-1.538, 9.77, 2.831], [-4.615, 9.77, 2.831], [0.0, 7.105, 2.831], [-3.077, 7.105, 2.831], [1.538, 4.441, 2.831], [-1.538, 4.441, 2.831], [-3.075, 12.434, 4.718], [0.002, 1.776, 4.723], [-1.543, 9.77, 4.711], [-4.617, 9.767, 4.715], [0.0, 7.097, 4.711], [-3.075, 7.104, 4.707], [1.541, 4.439, 4.718], [-1.54, 4.438, 4.715], [-1.541, 11.546, 5.358], [1.546, 0.883, 5.355], [0.0, 8.878, 5.314], [-3.082, 8.881, 5.348], [1.54, 6.212, 5.358], [-1.541, 6.21, 5.349], [3.078, 3.551, 5.36], [0.001, 3.559, 5.355], [-0.01, 8.873, 7.177], [0.003, 3.562, 7.242], [-3.086, 8.866, 7.235], [-1.554, 6.212, 7.235], [-4.603, 11.54, 7.242], [-1.534, 11.544, 7.249], [3.078, 3.551, 7.252], [1.541, 6.218, 7.248], [-1.543, 7.988, 7.809], [1.536, 2.66, 7.859], [-0.003, 10.632, 7.85], [1.517, 7.998, 7.85], [-1.529, 2.672, 7.873], [-6.14, 10.658, 7.873], [-3.065, 10.641, 7.893], [-0.007, 5.343, 7.893], [-1.332, 8.108, 9.679], [1.228, 2.481, 9.725], [-0.22, 10.341, 9.719], [1.158, 7.957, 9.719], [-1.227, 2.55, 9.739], [0.063, 0.321, 9.74], [-0.011, 5.677, 9.757], [-2.778, 10.468, 9.759], [2.802, 3.388, 11.091], [-3.193, 8.585, 11.113], [-1.849, 6.257, 11.114], [1.814, 6.177, 11.181], [-1.43, 11.801, 11.182], [-4.277, 11.328, 11.378], [-0.016, 3.946, 11.371], [-0.183, 8.763, 12.075], [-2.273, 10.043, 13.085], [-0.122, 6.315, 13.084], [1.712, 2.754, 13.199], [-0.492, 1.481, 13.342], [-4.584, 8.636, 13.467], [-2.495, 5.02, 13.468], [-1.92, 7.762, 14.253], [-4.037, 11.252, 14.398], [0.042, 4.183, 14.397], [2.504, 5.535, 14.713], [-1.636, 12.707, 14.714], [0.492, 9.155, 14.715], [2.446, 3.178, 15.598], [0.417, 6.734, 15.585], [-1.642, 10.298, 15.586], [0.142, 1.847, 16.152], [-1.899, 5.429, 16.172], [-3.931, 8.947, 16.171], [-3.897, 11.36, 17.001], [0.208, 4.25, 17.001], [-1.804, 7.829, 16.915], [-1.698, 12.636, 17.325], [2.414, 5.515, 17.325], [0.351, 9.072, 17.304], [1.886, 2.854, 18.35], [-0.156, 6.4, 18.344], [-2.218, 9.969, 18.344], [-0.535, 1.455, 18.697], [-2.575, 4.994, 18.635], [-4.644, 8.576, 18.634], [-4.581, 10.985, 19.539], [-0.459, 3.846, 19.539], [-2.534, 7.407, 19.43], [-2.274, 12.328, 20.165], [1.86, 5.169, 20.166], [-0.223, 8.74, 20.1]]}, "structure_relaxed_in_r2scan": {"lattice_angstrom": [[4.615, 2.664, 0.0], [-6.153, 10.658, 0.0], [0.309, 0.17, 36.255]], "species": ["Ga", "Ga", "Ga", "Pd", "Pd", "Pd", "Pd", "Pd", "Ga", "Pd", "Ga", "Ga", "Pd", "Pd", "Si", "Pd", "Pd", "Pd", "Si", "Si", "Si", "Si", "Si", "Si", "Si", "Si", "C", "C", "C", "C", "C", "C", "C", "C", "Si", "Si", "Si", "Si", "Si", "Si", "Si", "Si", "C", "C", "C", "C", "C", "C", "C", "C", "Si", "Si", "Si", "Si", "Si", "Si", "Si", "Si", "C", "C", "C", "C", "C", "C", "C", "C", "Si", "Si", "Si", "Si", "Si", "Si", "Si", "Si", "C", "C", "C", "C", "C", "C", "C", "C", "Si", "Si", "Si", "Si", "Si", "Si", "Si", "Si", "C", "C", "C", "C", "C", "C", "C", "C", "Si", "Si", "Si", "Si", "Si", "Si", "Si", "Si", "C", "C", "C", "C", "C", "C", "C", "C", "Si", "Si", "Si", "Si", "Si", "Si", "Si", "Si", "C", "C", "C", "C", "C", "C", "C", "C", "Si", "Si", "Si", "Si", "Si", "Si", "Si", "Si", "C", "C", "C", "C", "C", "C", "C", "C", "Si", "Si", "Si", "Si", "Si", "Si", "Si", "Si", "Pd", "Pd", "Pd", "Pd", "Pd", "Pd", "Pd", "Pd", "Ga", "Ga", "Ga", "Pd", "Pd", "Pd", "Pd", "Pd", "Pd", "Ga", "Ga", "Ga", "Pd", "Pd", "Pd", "Pd", "Pd", "Pd", "Ga", "Ga", "Ga", "Pd", "Pd", "Pd", "Pd", "Pd", "Pd", "Ga", "Ga", "Ga", "Pd", "Pd", "Pd", "Pd", "Pd", "Pd"], "cartesian_positions_angstrom": [[-2.696, 9.742, -15.382], [1.403, 2.583, -15.359], [-0.6, 6.113, -15.382], [-4.852, 8.478, -15.066], [-2.772, 4.878, -15.067], [-0.736, 1.348, -14.815], [-2.254, 7.578, -14.065], [-4.298, 11.194, -13.803], [-4.429, 6.322, -13.631], [-0.143, 4.0, -13.804], [2.19, 5.512, -13.433], [-1.821, 12.458, -13.432], [0.068, 6.668, -12.795], [-1.883, 10.042, -12.794], [0.16, 1.867, -12.641], [2.288, 3.095, -12.533], [-4.135, 8.707, -12.385], [-2.215, 5.384, -12.386], [0.032, 7.087, -10.466], [-1.538, 9.807, -10.466], [1.594, 4.367, -10.428], [3.04, 1.861, -10.428], [-0.008, 1.772, -10.333], [-3.073, 7.109, -10.461], [-1.545, 4.46, -10.363], [-4.602, 9.754, -10.364], [-0.0, 8.882, -9.825], [1.554, 6.17, -9.79], [-1.571, 11.583, -9.79], [0.006, 3.567, -9.777], [-4.6, 11.544, -9.777], [-3.044, 8.882, -9.75], [-1.522, 6.246, -9.752], [3.105, 3.569, -9.654], [-0.0, 8.881, -7.916], [1.543, 6.2, -7.887], [-1.551, 11.559, -7.887], [0.002, 3.564, -7.874], [-4.605, 11.543, -7.874], [-1.537, 6.228, -7.869], [-3.066, 8.878, -7.868], [3.089, 3.56, -7.815], [1.536, 7.99, -7.269], [-0.004, 10.658, -7.269], [-1.53, 7.998, -7.243], [0.001, 5.333, -7.243], [1.537, 2.665, -7.238], [-1.532, 2.678, -7.224], [-6.139, 10.657, -7.225], [-3.073, 10.657, -7.244], [-4.616, 7.992, -5.366], [-3.074, 10.659, -5.352], [-3.079, 5.329, -5.365], [-1.534, 7.996, -5.354], [-1.537, 2.672, -5.343], [0.002, 5.331, -5.352], [0.007, -0.003, -5.343], [1.536, 2.663, -5.347], [-1.535, 11.543, -4.716], [1.542, 0.888, -4.712], [0.003, 8.883, -4.721], [-3.078, 8.88, -4.722], [1.537, 6.221, -4.716], [-1.54, 6.218, -4.722], [3.078, 3.554, -4.716], [0.002, 3.556, -4.712], [-1.538, 11.546, -2.831], [1.538, 0.888, -2.831], [0.0, 8.882, -2.831], [-3.077, 8.882, -2.831], [1.538, 6.217, -2.831], [-1.538, 6.217, -2.831], [3.077, 3.553, -2.831], [0.0, 3.553, -2.831], [-3.077, 12.434, -2.204], [0.0, 1.776, -2.204], [-1.538, 9.77, -2.204], [-4.615, 9.77, -2.204], [0.0, 7.105, -2.204], [-3.077, 7.105, -2.204], [1.538, 4.441, -2.204], [-1.538, 4.441, -2.204], [-3.077, 12.434, -0.317], [0.0, 1.776, -0.317], [-1.538, 9.77, -0.317], [-4.615, 9.77, -0.317], [0.0, 7.105, -0.317], [-3.077, 7.105, -0.317], [1.538, 4.441, -0.317], [-1.538, 4.441, -0.317], [-4.615, 7.993, 0.307], [-3.077, 10.658, 0.307], [-3.077, 5.329, 0.307], [-1.538, 7.993, 0.307], [-1.538, 2.664, 0.307], [0.0, 5.329, 0.307], [0.0, 0.0, 0.307], [1.538, 2.664, 0.307], [-4.615, 7.993, 2.2], [-3.077, 10.658, 2.2], [-3.077, 5.329, 2.2], [-1.538, 7.993, 2.2], [-1.538, 2.664, 2.2], [0.0, 5.329, 2.2], [0.0, 0.0, 2.2], [1.538, 2.664, 2.2], [-3.077, 12.434, 2.831], [0.0, 1.776, 2.831], [-1.538, 9.77, 2.831], [-4.615, 9.77, 2.831], [0.0, 7.105, 2.831], [-3.077, 7.105, 2.831], [1.538, 4.441, 2.831], [-1.538, 4.441, 2.831], [-3.073, 12.435, 4.722], [0.004, 1.778, 4.729], [-1.543, 9.772, 4.715], [-4.614, 9.769, 4.72], [-0.0, 7.098, 4.715], [-3.073, 7.106, 4.712], [1.542, 4.442, 4.722], [-1.538, 4.441, 4.72], [-1.538, 11.547, 5.353], [1.548, 0.885, 5.354], [0.001, 8.881, 5.31], [-3.08, 8.881, 5.345], [1.54, 6.216, 5.353], [-1.54, 6.212, 5.345], [3.078, 3.552, 5.356], [0.003, 3.561, 5.354], [-0.005, 8.878, 7.173], [0.002, 3.566, 7.246], [-3.077, 8.869, 7.237], [-1.548, 6.221, 7.237], [-4.601, 11.539, 7.246], [-1.53, 11.544, 7.247], [3.08, 3.553, 7.251], [1.541, 6.223, 7.248], [-1.534, 7.994, 7.805], [1.536, 2.661, 7.868], [0.004, 10.636, 7.844], [1.522, 8.005, 7.844], [-1.53, 2.673, 7.866], [-6.141, 10.658, 7.867], [-3.06, 10.642, 7.89], [-0.004, 5.349, 7.889], [-1.321, 8.116, 9.679], [1.227, 2.484, 9.733], [-0.242, 10.372, 9.71], [1.172, 7.925, 9.711], [-1.235, 2.529, 9.728], [0.036, 0.327, 9.728], [-0.006, 5.7, 9.752], [-2.754, 10.463, 9.753], [2.802, 3.392, 11.119], [-3.206, 8.577, 11.099], [-1.864, 6.254, 11.101], [1.835, 6.156, 11.195], [-1.441, 11.831, 11.198], [-4.285, 11.341, 11.324], [-0.01, 3.937, 11.326], [-0.194, 8.759, 12.055], [-2.26, 10.031, 13.076], [-0.127, 6.332, 13.076], [1.664, 2.726, 13.183], [-0.501, 1.473, 13.358], [-4.562, 8.619, 13.465], [-2.498, 5.046, 13.466], [-1.926, 7.759, 14.264], [-4.032, 11.243, 14.381], [0.039, 4.191, 14.381], [2.513, 5.566, 14.731], [-1.604, 12.698, 14.733], [0.506, 9.162, 14.731], [2.441, 3.174, 15.529], [0.406, 6.74, 15.561], [-1.641, 10.286, 15.562], [0.142, 1.846, 16.175], [-1.896, 5.413, 16.189], [-3.942, 8.957, 16.189], [-3.878, 11.368, 16.985], [0.225, 4.262, 16.985], [-1.797, 7.833, 16.922], [-1.715, 12.633, 17.342], [2.402, 5.503, 17.341], [0.352, 9.073, 17.321], [1.871, 2.844, 18.334], [-0.164, 6.4, 18.35], [-2.221, 9.962, 18.35], [-0.583, 1.428, 18.734], [-2.602, 4.98, 18.644], [-4.669, 8.562, 18.644], [-4.586, 10.979, 19.519], [-0.466, 3.844, 19.518], [-2.544, 7.401, 19.464], [-2.29, 12.349, 20.225], [1.868, 5.148, 20.225], [-0.232, 8.736, 20.124]]}}, {"contact_face": "(011)", "contact_strains_percent": [5.0, -3.8], "area_angstrom2": 49.2, "formula": "C48Ga16Pd36Si54", "electron_barrier_eV": 1.03, "hole_barrier_eV": 1.88, "interface_energy_J_per_m2": 1.5, "rough_electron_barrier_at_the_opposite_face_eV": 1.03, "k_mesh": [6, 4, 1], "largest_force_eV_per_angstrom": 0.072, "relaxation_settled": true, "thickest_mixed_layer_angstrom": 0.0, "contact_atoms": 52, "contact_atoms_over_3.6_angstrom_from_the_semiconductors": 36, "structure_from_the_learned_potential": {"lattice_angstrom": [[4.615, 2.664, 0.0], [-4.615, 7.993, 0.0], [-2.611, -0.497, 37.786]], "species": ["Pd", "Pd", "Ga", "Ga", "Ga", "Ga", "Pd", "Pd", "Pd", "Pd", "Pd", "Pd", "Si", "Si", "Si", "Si", "Si", "Si", "C", "C", "C", "C", "C", "C", "Si", "Si", "Si", "Si", "Si", "Si", "C", "C", "C", "C", "C", "C", "Si", "Si", "Si", "Si", "Si", "Si", "C", "C", "C", "C", "C", "C", "Si", "Si", "Si", "Si", "Si", "Si", "C", "C", "C", "C", "C", "C", "Si", "Si", "Si", "Si", "Si", "Si", "C", "C", "C", "C", "C", "C", "Si", "Si", "Si", "Si", "Si", "Si", "C", "C", "C", "C", "C", "C", "Si", "Si", "Si", "Si", "Si", "Si", "C", "C", "C", "C", "C", "C", "Si", "Si", "Si", "Si", "Si", "Si", "C", "C", "C", "C", "C", "C", "Si", "Si", "Si", "Si", "Si", "Si", "Pd", "Pd", "Pd", "Pd", "Pd", "Pd", "Ga", "Ga", "Ga", "Ga", "Pd", "Pd", "Pd", "Pd", "Pd", "Pd", "Pd", "Pd", "Ga", "Ga", "Ga", "Ga", "Pd", "Pd", "Pd", "Pd", "Pd", "Pd", "Pd", "Pd", "Ga", "Ga", "Ga", "Ga", "Pd", "Pd", "Pd", "Pd", "Pd", "Pd"], "cartesian_positions_angstrom": [[0.529, 4.638, -14.707], [-1.069, 9.072, -14.687], [-3.358, 7.267, -14.477], [-1.363, 3.021, -14.499], [-0.071, 6.84, -13.484], [1.925, 2.676, -13.474], [-1.996, 5.325, -13.154], [-0.41, 0.908, -12.986], [-2.385, 8.226, -12.417], [1.88, 5.459, -12.443], [-0.044, 3.5, -12.187], [0.206, 8.918, -12.15], [-0.026, 1.733, -10.486], [-1.565, 4.45, -10.49], [-1.513, 9.738, -10.419], [0.009, 7.15, -10.389], [-3.047, 7.122, -10.351], [1.522, 4.422, -10.358], [3.066, 3.526, -9.799], [-1.514, 6.218, -9.797], [1.528, 0.91, -9.768], [1.526, 6.231, -9.779], [-0.029, 3.537, -9.767], [0.012, 8.899, -9.689], [3.075, 3.546, -7.881], [-1.527, 6.216, -7.877], [-0.011, 3.546, -7.878], [1.535, 0.901, -7.864], [1.536, 6.222, -7.868], [0.004, 8.888, -7.823], [3.071, 5.324, -7.264], [1.534, 2.672, -7.256], [0.002, 5.326, -7.26], [-1.543, 7.994, -7.252], [-3.066, 5.331, -7.249], [-0.002, 0.012, -7.243], [-3.069, 5.329, -5.346], [-1.539, 7.993, -5.348], [-1.54, 2.664, -5.355], [0.001, 5.329, -5.354], [0.0, 0.007, -5.344], [1.538, 2.668, -5.352], [0.002, 8.882, -4.726], [1.54, 0.891, -4.722], [1.538, 6.216, -4.725], [-1.534, 6.218, -4.722], [3.075, 3.555, -4.723], [-0.002, 3.552, -4.726], [0.0, 8.882, -2.831], [1.538, 0.888, -2.831], [1.538, 6.217, -2.831], [-1.538, 6.217, -2.831], [3.077, 3.553, -2.831], [0.0, 3.553, -2.831], [-1.538, 9.77, -2.204], [0.0, 1.776, -2.204], [0.0, 7.105, -2.204], [-3.077, 7.105, -2.204], [1.538, 4.441, -2.204], [-1.538, 4.441, -2.204], [-1.538, 9.77, -0.317], [0.0, 1.776, -0.317], [0.0, 7.105, -0.317], [-3.077, 7.105, -0.317], [1.538, 4.441, -0.317], [-1.538, 4.441, -0.317], [-3.077, 5.329, 0.307], [-1.538, 7.993, 0.307], [-1.538, 2.664, 0.307], [0.0, 5.329, 0.307], [0.0, 0.0, 0.307], [1.538, 2.664, 0.307], [-3.077, 5.329, 2.2], [-1.538, 7.993, 2.2], [-1.538, 2.664, 2.2], [0.0, 5.329, 2.2], [0.0, 0.0, 2.2], [1.538, 2.664, 2.2], [-1.538, 9.77, 2.831], [0.0, 1.776, 2.831], [0.0, 7.105, 2.831], [-3.077, 7.105, 2.831], [1.538, 4.441, 2.831], [-1.538, 4.441, 2.831], [-1.539, 9.772, 4.71], [0.0, 1.772, 4.719], [0.001, 7.101, 4.71], [-3.07, 7.108, 4.713], [1.537, 4.437, 4.721], [-1.54, 4.439, 4.717], [0.001, 8.882, 5.318], [1.545, 0.892, 5.356], [1.537, 6.214, 5.352], [-1.534, 6.216, 5.354], [3.077, 3.55, 5.359], [-0.006, 3.545, 5.356], [0.002, 8.882, 7.184], [1.529, 6.214, 7.238], [-0.014, 3.54, 7.244], [-1.539, 6.214, 7.246], [-3.066, 8.884, 7.249], [3.078, 3.547, 7.252], [1.528, 7.993, 7.837], [-4.602, 7.986, 7.845], [-0.009, 5.315, 7.864], [-1.522, 7.995, 7.857], [1.529, 2.664, 7.878], [3.061, 5.324, 7.893], [1.31, 8.29, 9.693], [-4.326, 7.716, 9.7], [0.228, 5.132, 9.73], [1.516, 2.99, 9.749], [-1.282, 8.056, 9.742], [2.724, 5.151, 9.757], [-1.417, 6.082, 11.118], [1.704, 1.123, 11.134], [3.458, 3.332, 11.21], [1.359, 6.584, 11.303], [-0.382, 3.381, 11.339], [-3.724, 6.848, 12.496], [-1.061, 7.983, 12.742], [1.626, 4.219, 12.73], [0.358, 1.221, 13.483], [-2.376, 4.878, 13.539], [-0.036, 5.822, 13.696], [2.952, 2.23, 13.731], [2.714, 5.244, 14.69], [-2.389, 7.603, 14.84], [0.258, 8.364, 15.025], [0.689, 3.304, 14.972], [-0.116, 0.639, 15.957], [-1.621, 5.056, 15.978], [0.73, 6.019, 16.151], [2.506, 1.738, 16.196], [-0.578, 2.926, 17.142], [-3.391, 6.639, 17.162], [-1.038, 7.594, 17.352], [2.022, 4.064, 17.321], [1.666, 6.94, 18.323], [1.232, 1.361, 18.331], [-0.753, 10.139, 18.535], [-0.314, 5.039, 18.538], [-1.094, 2.359, 19.583], [-2.65, 6.795, 19.595], [-0.29, 7.779, 19.772], [1.504, 3.48, 19.755], [-1.558, 4.694, 20.691], [0.185, 0.374, 20.706], [-2.058, 9.352, 20.875], [1.021, 5.794, 20.869], [0.65, 8.687, 21.948], [0.245, 3.093, 21.932], [2.85, 3.856, 22.205], [-1.309, 6.788, 22.179]]}, "structure_relaxed_in_r2scan": {"lattice_angstrom": [[4.615, 2.664, 0.0], [-4.615, 7.993, 0.0], [-2.636, -0.507, 37.802]], "species": ["Pd", "Pd", "Ga", "Ga", "Ga", "Ga", "Pd", "Pd", "Pd", "Pd", "Pd", "Pd", "Si", "Si", "Si", "Si", "Si", "Si", "C", "C", "C", "C", "C", "C", "Si", "Si", "Si", "Si", "Si", "Si", "C", "C", "C", "C", "C", "C", "Si", "Si", "Si", "Si", "Si", "Si", "C", "C", "C", "C", "C", "C", "Si", "Si", "Si", "Si", "Si", "Si", "C", "C", "C", "C", "C", "C", "Si", "Si", "Si", "Si", "Si", "Si", "C", "C", "C", "C", "C", "C", "Si", "Si", "Si", "Si", "Si", "Si", "C", "C", "C", "C", "C", "C", "Si", "Si", "Si", "Si", "Si", "Si", "C", "C", "C", "C", "C", "C", "Si", "Si", "Si", "Si", "Si", "Si", "C", "C", "C", "C", "C", "C", "Si", "Si", "Si", "Si", "Si", "Si", "Pd", "Pd", "Pd", "Pd", "Pd", "Pd", "Ga", "Ga", "Ga", "Ga", "Pd", "Pd", "Pd", "Pd", "Pd", "Pd", "Pd", "Pd", "Ga", "Ga", "Ga", "Ga", "Pd", "Pd", "Pd", "Pd", "Pd", "Pd", "Pd", "Pd", "Ga", "Ga", "Ga", "Ga", "Pd", "Pd", "Pd", "Pd", "Pd", "Pd"], "cartesian_positions_angstrom": [[0.526, 4.626, -14.743], [-1.056, 9.068, -14.69], [-3.357, 7.217, -14.468], [-1.337, 3.03, -14.524], [-0.069, 6.791, -13.459], [1.932, 2.672, -13.48], [-1.985, 5.281, -13.062], [-0.394, 0.866, -13.019], [-2.367, 8.201, -12.437], [1.904, 5.343, -12.503], [-0.049, 3.448, -12.21], [0.216, 8.87, -12.127], [-0.039, 1.732, -10.488], [-1.578, 4.467, -10.509], [-1.546, 9.738, -10.413], [0.003, 7.147, -10.358], [-3.029, 7.142, -10.367], [1.519, 4.438, -10.366], [3.053, 3.527, -9.789], [-1.517, 6.223, -9.772], [1.51, 0.915, -9.743], [1.526, 6.242, -9.769], [-0.033, 3.548, -9.777], [0.01, 8.911, -9.707], [3.07, 3.546, -7.885], [-1.525, 6.217, -7.874], [-0.011, 3.55, -7.888], [1.53, 0.905, -7.86], [1.537, 6.226, -7.87], [0.006, 8.896, -7.835], [3.072, 5.326, -7.26], [1.531, 2.675, -7.245], [0.004, 5.327, -7.25], [-1.54, 7.999, -7.248], [-3.069, 5.336, -7.24], [-0.004, 0.012, -7.234], [-3.072, 5.331, -5.346], [-1.54, 7.995, -5.35], [-1.539, 2.665, -5.357], [0.002, 5.329, -5.354], [-0.003, 0.006, -5.344], [1.536, 2.67, -5.351], [0.0, 8.884, -4.72], [1.538, 0.892, -4.718], [1.539, 6.218, -4.721], [-1.535, 6.219, -4.719], [3.074, 3.556, -4.718], [-0.003, 3.554, -4.72], [0.0, 8.882, -2.831], [1.538, 0.888, -2.831], [1.538, 6.217, -2.831], [-1.538, 6.217, -2.831], [3.077, 3.553, -2.831], [0.0, 3.553, -2.831], [-1.538, 9.77, -2.204], [0.0, 1.776, -2.204], [0.0, 7.105, -2.204], [-3.077, 7.105, -2.204], [1.538, 4.441, -2.204], [-1.538, 4.441, -2.204], [-1.538, 9.77, -0.317], [0.0, 1.776, -0.317], [0.0, 7.105, -0.317], [-3.077, 7.105, -0.317], [1.538, 4.441, -0.317], [-1.538, 4.441, -0.317], [-3.077, 5.329, 0.307], [-1.538, 7.993, 0.307], [-1.538, 2.664, 0.307], [0.0, 5.329, 0.307], [0.0, 0.0, 0.307], [1.538, 2.664, 0.307], [-3.077, 5.329, 2.2], [-1.538, 7.993, 2.2], [-1.538, 2.664, 2.2], [0.0, 5.329, 2.2], [0.0, 0.0, 2.2], [1.538, 2.664, 2.2], [-1.538, 9.77, 2.831], [0.0, 1.776, 2.831], [0.0, 7.105, 2.831], [-3.077, 7.105, 2.831], [1.538, 4.441, 2.831], [-1.538, 4.441, 2.831], [-1.539, 9.776, 4.714], [0.001, 1.778, 4.72], [0.0, 7.106, 4.714], [-3.071, 7.111, 4.717], [1.538, 4.441, 4.723], [-1.539, 4.442, 4.719], [0.0, 8.887, 5.323], [1.543, 0.896, 5.349], [1.537, 6.22, 5.346], [-1.535, 6.219, 5.35], [3.079, 3.556, 5.354], [-0.005, 3.551, 5.351], [0.009, 8.892, 7.193], [1.535, 6.222, 7.234], [-0.009, 3.55, 7.242], [-1.535, 6.217, 7.244], [-3.066, 8.897, 7.241], [3.082, 3.56, 7.249], [1.53, 8.0, 7.839], [-4.596, 7.999, 7.845], [-0.0, 5.324, 7.859], [-1.522, 8.003, 7.846], [1.536, 2.675, 7.872], [3.063, 5.335, 7.886], [1.365, 8.329, 9.691], [-4.282, 7.756, 9.696], [0.256, 5.138, 9.72], [1.538, 3.009, 9.741], [-1.464, 8.007, 9.736], [2.734, 5.155, 9.756], [-1.38, 6.075, 11.122], [1.684, 1.184, 11.186], [3.486, 3.345, 11.205], [1.365, 6.616, 11.274], [-0.367, 3.408, 11.309], [-3.71, 6.819, 12.508], [-1.051, 7.984, 12.752], [1.624, 4.194, 12.738], [0.362, 1.151, 13.526], [-2.369, 4.851, 13.547], [-0.04, 5.792, 13.684], [2.972, 2.235, 13.742], [2.684, 5.226, 14.695], [-2.383, 7.606, 14.843], [0.284, 8.324, 15.039], [0.68, 3.246, 14.975], [-0.128, 0.602, 15.98], [-1.62, 5.037, 15.988], [0.706, 5.998, 16.157], [2.504, 1.731, 16.205], [-0.598, 2.892, 17.148], [-3.374, 6.627, 17.169], [-1.05, 7.582, 17.363], [2.016, 4.045, 17.32], [1.639, 6.927, 18.331], [1.232, 1.367, 18.344], [-0.734, 10.121, 18.558], [-0.332, 5.008, 18.533], [-1.124, 2.325, 19.586], [-2.628, 6.771, 19.607], [-0.31, 7.781, 19.784], [1.487, 3.473, 19.754], [-1.564, 4.66, 20.702], [0.197, 0.354, 20.728], [-2.071, 9.329, 20.895], [1.001, 5.782, 20.862], [0.626, 8.668, 21.962], [0.24, 3.082, 21.93], [2.852, 3.832, 22.219], [-1.326, 6.752, 22.232]]}}], "notes_on_the_results": {"notes": ["the search could add or remove atoms at the chemical potentials given, as if from a reservoir, and the interface energy includes what that gained; had the two crystals been their only source, with pure elements left over, the same cells would give 2.23 J/m², or less if those elements reacted in turn"]}, "run_times": ["structure search with the learned potential PET-MAD, 2 runs (154 to 198 atoms): 1,083 to 1,455 s each on 16 vCPUs (AMD EPYC).", "r²SCAN relaxation in our DFT code, 2 runs (154 to 198 atoms): 234 to 349 s each on 16 vCPUs (AMD EPYC, Intel Xeon).", "r²SCAN single point in our DFT code (198 atoms): 806 s on 16 vCPUs (AMD EPYC).", "r²SCAN single point in our DFT code (154 atoms): 213 s on 16 vCPUs (AMD EPYC)."]}